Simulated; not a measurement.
{"series": "Ions by the loss of CO from M(CO)3(OH2), in the gas", "what_changes": "the central atom, M", "about": "These values are gathered from the members' own records, and the series may have further members that aren't given here. A pair of members is compared in the methods that have both. The methods disagree on it if two put it in opposite orders, each by more than any stated margin, and it's otherwise too close to tell if one is within that margin. Signs are counted likewise. A percentage is null where the mean size is within the margin. Agreement between methods doesn't show that they're right.", "quantities": [{"quantity": "the threshold at 0 K of dissociative ionisation, in eV", "methods_and_checks": ["A threshold is the least energy that an electron has to bring for the parts at rest, with no barrier or resonance calculated, and a negative one means that the step gives out energy. Single points in PySCF, in a triple-zeta basis with diffuse functions (quadruple zeta for CCSD(T)), on ωB97X-D3(BJ) structures, with a shared spin–orbit shift and, unless the value is vertical, zero-point energy. A member may never have been made. Each ion has the lowest form that any start reached. Other isomers weren't searched for, and may lie lower. The check that follows covers only the members that are marked as within it. On 16 measured thresholds of dissociative ionisation (of halomethanes, three hydrides and three carbonyls), ωB97M-V is off by a mean of 0.25 eV (2.1%), which passes the limit of 3% that was set beforehand, as do its trends."], "members": [{"member": "e⁻ + Fe(CO)3(OH2) → Fe(CO)2(OH2)⁺ + CO + 2 e⁻", "note": "ωB97M-V is 0.65 eV from CCSD(T) for this value, so the main value is unsure. CCSD(T) is unsure, since its triples move it by 0.92 eV for this value. Its own record has more doubts.", "ωB97M-V": 7.05, "PBE0-D3(BJ)": 7.5, "r²SCAN-D4": 8.38, "B2GP-PLYP-D3(BJ)": 7.29, "CCSD(T)": 7.69}, {"member": "e⁻ + Ru(CO)3(OH2) → Ru(CO)2(OH2)⁺ + CO + 2 e⁻", "note": "ωB97M-V is 0.45 eV from CCSD(T) for this value, so the main value is unsure. CCSD(T) is unsure, since its triples move it by 0.63 eV for this value.", "ωB97M-V": 8.03, "PBE0-D3(BJ)": 8.48, "r²SCAN-D4": 8.76, "B2GP-PLYP-D3(BJ)": 8.85, "CCSD(T)": 8.48}, {"member": "e⁻ + Ni(CO)3(OH2) → Ni(CO)2(OH2)⁺ + CO + 2 e⁻", "note": "ωB97M-V is 0.86 eV from CCSD(T) for this value, so the main value is unsure. Its own record has more doubts.", "ωB97M-V": 7.43, "PBE0-D3(BJ)": 7.84, "r²SCAN-D4": 8.82, "B2GP-PLYP-D3(BJ)": 9.77, "CCSD(T)": 8.3}], "agreement": {"margin": 0.05, "all methods": {"on_each_member's_sign": {"agree": 3, "disagree": 0}, "on_each_pair's_order": {"agree": 2}}, "PBE0-D3(BJ) against ωB97M-V": {"on_each_member's_sign": {"agree": 3, "disagree": 0}, "on_each_pair's_order": {"agree": 3, "disagree": 0}, "mean_difference": 0.437, "mean_absolute_difference_as_percent_of_the_mean_size": 5.8, "mean_absolute_difference_in_changes_between_members_as_percent_of_their_mean_size": 4.1}, "r²SCAN-D4 against ωB97M-V": {"on_each_member's_sign": {"agree": 3, "disagree": 0}, "on_each_pair's_order": {"agree": 2}, "mean_difference": 1.15, "mean_absolute_difference_as_percent_of_the_mean_size": 15.3, "mean_absolute_difference_in_changes_between_members_as_percent_of_their_mean_size": 67.3}, "B2GP-PLYP-D3(BJ) against ωB97M-V": {"on_each_member's_sign": {"agree": 3, "disagree": 0}, "on_each_pair's_order": {"agree": 2}, "mean_difference": 1.13, "mean_absolute_difference_as_percent_of_the_mean_size": 15.1, "mean_absolute_difference_in_changes_between_members_as_percent_of_their_mean_size": 214.3}, "CCSD(T) against ωB97M-V": {"on_each_member's_sign": {"agree": 3, "disagree": 0}, "on_each_pair's_order": {"agree": 3, "disagree": 0}, "mean_difference": 0.653, "mean_absolute_difference_as_percent_of_the_mean_size": 8.7, "mean_absolute_difference_in_changes_between_members_as_percent_of_their_mean_size": 42.9}}}, {"quantity": "the threshold at 0 K of dissociative attachment, with the electron on what remains, in eV"}]}